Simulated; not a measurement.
{"formula": "Sr3Fe2O5Cl2", "space_group": "I4/mmm", "property": "shifts of the vibrations at Γ with pressure", "method": {"name": "harmonic modes at Γ, from force constants by displacements in r²SCAN+U, in cells with 2% less and more volume, with the shape and atoms relaxed, in the same magnetic order", "program": "The DFT code, with our own scripts for the modes and their slopes", "known_error": "We haven't tested a magnet's slopes against measurement, but in 14 insulators without moments, half of 62 measured slopes, all under 10 cm⁻¹ per GPa, were met within 0.4."}, "notes": ["A Grüneisen parameter is −d ln ν/d ln V, and a slope is that times the frequency over the bulk modulus, both at zero pressure and 0 K.", "In our tests, two codes' Grüneisen parameters differed by up to 0.15 for lines above 170 cm⁻¹, and mostly by up to 0.4 for those from 90 to 150, and none under 90 was compared. For a line near 90 cm⁻¹ that pressure softens fast, they were −5.9 and −4.4.", "Polar modes are taken at their transverse frequencies.", "The magnetic order lowers the symmetry, and so splits some lines. Their means are given.", "The remaining notes are on the crystal's structure and ground state.", "In our tests on oxides, the gap in r²SCAN with a U missed measured ones by 0.5 eV on average, and was about as often too wide as too narrow.", "r²SCAN+U can choose the wrong magnetic order, or give one to a crystal that really has none."], "values": {"highest_mode_slope_cm-1_per_GPa": 6.3, "highest_mode_gruneisen_parameter": 0.54, "least_gruneisen_parameter_of_modes_from_50_cm-1": null, "modes": [{"frequency_cm-1": 72, "symmetry": "Eg", "allowed_in": "Raman", "gruneisen_parameter": 1.7, "slope_cm-1_per_GPa": 1.9, "kinetic_energy_and_motion": "Sr 60%"}, {"frequency_cm-1": 79, "symmetry": "Eu", "allowed_in": "infrared", "gruneisen_parameter": 1.6, "slope_cm-1_per_GPa": 1.9, "kinetic_energy_and_motion": "Sr 90%"}, {"frequency_cm-1": 103, "symmetry": "A2u", "allowed_in": "infrared", "gruneisen_parameter": null, "slope_cm-1_per_GPa": null, "kinetic_energy_and_motion": "Cl 49%, Sr 48%"}, {"frequency_cm-1": 113, "symmetry": "A1g", "allowed_in": "Raman", "gruneisen_parameter": 4.7, "slope_cm-1_per_GPa": 8.1, "kinetic_energy_and_motion": "Sr 67%, Cl 23%"}, {"frequency_cm-1": 146, "symmetry": "Eu", "allowed_in": "infrared", "gruneisen_parameter": 1.2, "slope_cm-1_per_GPa": 2.7, "kinetic_energy_and_motion": "Cl 44%, Fe 26%, O 22%"}, {"frequency_cm-1": 162, "symmetry": "A2u", "allowed_in": "infrared", "gruneisen_parameter": 1.4, "slope_cm-1_per_GPa": 3.5, "kinetic_energy_and_motion": "Fe 47%, Sr 22%, Cl 22%"}, {"frequency_cm-1": 171, "symmetry": "Eg", "allowed_in": "Raman", "gruneisen_parameter": 1.38, "slope_cm-1_per_GPa": 3.6, "kinetic_energy_and_motion": "Fe 45%, Cl 38%"}, {"frequency_cm-1": 177, "symmetry": "Eu", "allowed_in": "infrared", "gruneisen_parameter": 1.46, "slope_cm-1_per_GPa": 4.0, "kinetic_energy_and_motion": "Sr 48%, Cl 34%"}, {"frequency_cm-1": 183, "symmetry": "A2u", "allowed_in": "infrared", "gruneisen_parameter": 1.5, "slope_cm-1_per_GPa": 4.2, "kinetic_energy_and_motion": "Sr 78%"}, {"frequency_cm-1": 193, "symmetry": "Eg", "allowed_in": "Raman", "gruneisen_parameter": 1.99, "slope_cm-1_per_GPa": 5.9, "kinetic_energy_and_motion": "Cl 49%, Sr 34%"}, {"frequency_cm-1": 207, "symmetry": "A1g", "allowed_in": "Raman", "gruneisen_parameter": 1.54, "slope_cm-1_per_GPa": 4.9, "kinetic_energy_and_motion": "Cl 77%, Sr 17%"}, {"frequency_cm-1": 234, "symmetry": "B2u", "allowed_in": "neither Raman nor infrared", "gruneisen_parameter": 0.75, "slope_cm-1_per_GPa": 2.7, "kinetic_energy_and_motion": "O 100%"}, {"frequency_cm-1": 243, "symmetry": "Eu", "allowed_in": "infrared", "gruneisen_parameter": 0.25, "slope_cm-1_per_GPa": 0.9, "kinetic_energy_and_motion": "O 80%, Fe 17%"}, {"frequency_cm-1": 246, "symmetry": "B1g", "allowed_in": "Raman", "gruneisen_parameter": 0.72, "slope_cm-1_per_GPa": 2.7, "kinetic_energy_and_motion": "O 100%"}, {"frequency_cm-1": 272, "symmetry": "A1g", "allowed_in": "Raman", "gruneisen_parameter": 0.7, "slope_cm-1_per_GPa": 2.9, "kinetic_energy_and_motion": "Fe 67%, O 19%"}, {"frequency_cm-1": 290, "symmetry": "Eu", "allowed_in": "infrared", "gruneisen_parameter": 1.08, "slope_cm-1_per_GPa": 4.8, "kinetic_energy_and_motion": "O 74%, Fe 23%"}, {"frequency_cm-1": 291, "symmetry": "Eg", "allowed_in": "Raman", "gruneisen_parameter": 1.11, "slope_cm-1_per_GPa": 4.9, "kinetic_energy_and_motion": "O 76%, Fe 22%"}, {"frequency_cm-1": 380, "symmetry": "A2u", "allowed_in": "infrared", "gruneisen_parameter": 0.1, "slope_cm-1_per_GPa": 0.6, "kinetic_energy_and_motion": "O 78%, Fe 17%"}, {"frequency_cm-1": 467, "symmetry": "A1g", "allowed_in": "Raman", "gruneisen_parameter": 0.3, "slope_cm-1_per_GPa": 2.2, "kinetic_energy_and_motion": "O 69%, Fe 28%"}, {"frequency_cm-1": 519, "symmetry": "Eg", "allowed_in": "Raman", "gruneisen_parameter": 0.99, "slope_cm-1_per_GPa": 7.8, "kinetic_energy_and_motion": "O 97%; stretches Fe–O"}, {"frequency_cm-1": 523, "symmetry": "Eu", "allowed_in": "infrared", "gruneisen_parameter": 0.97, "slope_cm-1_per_GPa": 7.8, "kinetic_energy_and_motion": "O 97%; stretches Fe–O"}, {"frequency_cm-1": 770, "symmetry": "A2u", "allowed_in": "infrared", "gruneisen_parameter": 0.54, "slope_cm-1_per_GPa": 6.3, "kinetic_energy_and_motion": "O 92%; stretches Fe–O"}], "bulk_modulus_GPa": 65, "percent_change_of_axes_for_1_percent_of_volume": {"a": 0.13, "c": 0.73}}, "structure": {"cell": {"a": 3.953, "c": 23.923}, "sites": [["Sr", "2a", 0, 0, 0], ["Sr", "4e", 0, 0, 0.1559], ["Fe", "4e", 0, 0, 0.4215], ["O", "2b", 0, 0, 0.5], ["O", "8g", 0, 0.5, 0.0894], ["Cl", "4e", 0, 0, 0.2959]], "relaxed_in": "r²SCAN+U (U = 2.5 eV on Fe)", "starting_structure": "a measured one from the Crystallography Open Database"}, "ground_state": {"method": "r²SCAN+U", "program": "dft", "energy_above_hull_meV_per_atom": 0, "magnetic_order": "antiferromagnetic"}, "notes_on_the_results": {"notes": ["The line at 103 cm⁻¹ moves too unevenly on the two sides to have a single slope. Squeezing and stretching give Grüneisen parameters of 3.80 and 2.11. Any other figure for such a line is the mean of the two sides', and counts as no value.", "A separate calculation of its harmonic spectrum, by frozen waves, found no imaginary mode at its own wavevectors."]}, "run_times": {"this_property": ["r²SCAN+U relaxation in a fixed cell, 8 runs (24 atoms, 100 k-points, spin-polarised): from 28 s (2 steps) to 67 s (5 steps) on 16 vCPUs (AMD EPYC), summing to 6.3 min.", "r²SCAN+U finite-difference Γ-point phonons with their ground state, 3 runs (24 atoms, 48 k-points, spin-polarised): 3.9 to 5.5 min each on 16 vCPUs (Intel Xeon), summing to 15 min.", "Together these used 5.6 vCPU-hours."]}}